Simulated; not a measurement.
{"formula": "Yb3P6O6N8", "space_group": "P-3", "property": "refractive index and optical absorption", "method": {"name": "r²SCAN with spin–orbit coupling, by independent particles, with the shift that would give HSE06's gap without the coupling, and without excitons, local fields or phonons", "program": "dft"}, "notes": ["Optical spectrum by independent particles, in the DFT code with r²SCAN and spin–orbit coupling, on the structure that r²SCAN relaxed, without excitons, local fields or phonons. Each transition is smeared by 0.1 eV, which limits how well an onset is placed.", "The remaining notes are on the crystal's structure and ground state.", "r²SCAN binds trivalent Yb too weakly, by about 0.6 eV for each Yb atom beyond its usual error, and divalent YbCl₂ by 0.4, in our tests against measurement.", "r²SCAN puts ytterbium's filled 4f states too high, so the real gap may be much wider than r²SCAN's.", "The ground state's two gaps alone don't show whether spin–orbit coupling has inverted the bands.", "With spin–orbit coupling a gap in r²SCAN is usually too narrow, unless the bands are inverted, so it needn't be nearer the real one than the gap without."], "caution": "Some of these results are doubtful; see the notes after them.", "structure": {"cell": {"a": 7.231, "c": 5.826}, "sites": [["Yb", "1a", 0, 0, 0], ["Yb", "2d", "1/3", "2/3", 0.1217], ["P", "6g", 0.1777, 0.3968, 0.6164], ["O", "6g", 0.0744, 0.3625, 0.8527], ["N", "2d", "1/3", "2/3", 0.5847], ["N", "6g", 0.0331, 0.333, 0.3883]], "relaxed_in": "r²SCAN", "starting_structure": "a guess, made by putting other elements into another crystal's structure, and relaxing or resizing it with learned potentials"}, "values": {"refractive_index_at_589_nm": null, "onset_of_direct_absorption_at_1_per_μm_eV": null}, "ground_state": {"method": "r²SCAN", "program": "dft", "energy_above_hull_meV_per_atom": 20, "magnetic_order": "none"}, "notes_on_the_results": {"notes": ["Since the unshifted direct gap with the coupling is so narrow, none of the figures in these notes is given as a value.", "Every transition is moved up by 2.50 eV, which without the coupling would make the least direct gap 3.17 eV, as in HSE06. The coupling narrows r²SCAN's least direct gap by 0.54 eV, to 0.13 eV, which the shift makes 2.63 eV. The band gap is taken as 2.63 eV too, since the change in r²SCAN's would leave the one in HSE06 at 2.64 eV, above that direct gap.", "Averaged over polarisations, absorption reaches 1 per μm (10⁴ cm⁻¹) at 2.92 eV, which is 0.29 eV above the band gap of 2.63 eV, and 10 per μm at 4.27 eV. At 589 nm (2.10 eV) there is none.", "The polarisations' onsets lie close together: their spread, from where one reaches 1 per μm to where all do, is 0.07 eV.", "Up to 10 eV, the mean ε₂, smoothed by 0.1 eV, has peaks of 0.84 at 3.4 eV and 1.1 at 4.5 eV.", "With the ions held, the mean permittivity is 3.73 in the static limit, for a long-wave index of 1.93 and a birefringence of 0.040. At 589 nm the mean refractive index is 1.98 (1.96 across c and 2.02 along c), with a birefringence of 0.053. The mean index rises by 0.0549 from 656 to 486 nm, for an Abbe number of 17.9, which doesn't count, since the crystal absorbs at or near those wavelengths.", "Sunlight (AM1.5G) offers 4.7 mA/cm² above the band gap of 2.63 eV, of which a film 500 nm thick on a mirror, with no reflection at its front, absorbs 2.9. With only the radiative loss of a perfect absorber with that gap, the film's efficiency would be 6.1%.", "Without the coupling, by the same functional and shift, absorption would reach 1 per μm at 3.54 eV, which is 0.39 eV above its band gap of 3.15 eV; the index at 589 nm would be 1.94; the Abbe number would be 34.0; the film's efficiency would be 1.2%.", "The shift exceeds the unshifted direct gap with the coupling, so the strength of the absorption near the edge is uncertain. With the coupling the unshifted direct gap is under 0.15 eV. In this sum one k-point at so narrow a gap stands for its whole cell of the mesh, or is missed, so the absorption near the edge and the permittivity can be out several times over. r²SCAN misplaces the f levels of Yb, so the transitions from or to them are unreliable."], "on_the_method": {"known_error": "Our tests don't cover a spectrum that fails its checks."}}, "run_times": {"this_property": ["r²SCAN single point (23 atoms, 4×4×4 k-mesh): 19 s on 4 vCPUs (Intel Xeon).", "HSE06 single point with band energies (23 atoms, 80 k-points, bands at 3 k-points): 1.9 min on 16 vCPUs (AMD EPYC).", "r²SCAN+SOC single point with band energies (23 atoms, 80 k-points, with a search for the band edges over many further k-points): 30 s on 16 vCPUs (Intel Xeon).", "r²SCAN+SOC single point with independent-particle optics (23 atoms, 243 k-points, 1,944-point k-mesh for the optics, 152 empty bands): 54 min on 32 vCPUs (Intel Xeon).", "r²SCAN single point with independent-particle optics, 2 runs (23 atoms, 165 bands): 44 s (150 k-points, k·p interpolation between the k-points) and 47 s (243 k-points, 1,944-point k-mesh for the optics) on 16 vCPUs.", "Together these used 30 vCPU-hours."]}}